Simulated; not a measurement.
{"formula": "Li3U2HfS6", "space_group": "C2/m", "property": "band gap", "method": {"name": "HSE06, without phonons or spin–orbit coupling", "program": "dft", "known_error": "In our tests HSE06 left no gap in two magnets that are measured to have one of about 1 eV or more."}, "notes": ["The calculation keeps the crystal's symmetry, so it could miss a gap that needs orbitals or charges to order, or atoms to pair.", "The remaining notes are on the crystal's structure and ground state.", "A partly filled 5f shell has several states in r²SCAN, and a calculation can end in one that is up to 0.1 eV per atom above the lowest, with another gap and another ranking of the magnetic orders. In our tests, r²SCAN's volumes for metals with moments on uranium ran from 4% too small to 7% too large.", "DFT can miss strong correlation in the 5f bands of uranium, so the real states at the Fermi level may be quite different.", "r²SCAN can give a metal moments that are too large, or that the real one lacks, and can choose the wrong order."], "caution": "The crystal's structure or ground state is in some doubt; see the notes after the results.", "structure": {"cell": {"a": 6.632, "b": 11.514, "c": 6.606, "beta": 109.31}, "sites": [["Li", "2a", 0, 0, 0], ["Li", "4g", 0, 0.3437, 0], ["U", "4h", 0, 0.1682, 0.5], ["Hf", "2d", 0, 0.5, 0.5], ["S", "4i", 0.2686, 0, 0.7492], ["S", "8j", 0.2406, 0.3447, 0.7556]], "relaxed_in": "r²SCAN", "starting_structure": "a calculated one from the Alexandria database"}, "values": {"band_gap_eV": 0.0}, "ground_state": {"method": "r²SCAN", "program": "dft", "energy_above_hull_meV_per_atom": 57, "band_gap_eV": 0.0, "band_gap_with_spin_orbit_eV": 0.0, "magnetic_order": "antiferromagnetic"}, "notes_on_the_results": {"notes": ["The remaining notes are on the crystal's structure and ground state.", "The ground state's moments on uranium are the spins alone, without the orbital moments that spin–orbit coupling brings. The real moments on uranium, and their order, may be quite different, and in many such metals they vanish.", "In its magnetic order, a distortion strains the crystal by up to 0.4% and shifts atoms by up to 0.02 Å, which is averaged out in the structure that is given."]}, "run_times": {"this_property": ["HSE06 single point with band energies, 4 runs (24 atoms, 32 k-points, bands at 10 k-points, spin-polarised): 19 to 33 min each on 32 vCPUs, summing to 1.9 h.", "PBEsol+U single point, 3 runs (24 atoms, 9 k-points, spin-polarised): 12 s to 1.9 min each on 4 vCPUs (AMD EPYC), summing to 2.4 min.", "PBEsol+U search for the lowest filling of the orbitals (24 atoms, 9 k-points, spin-polarised, light settings): 2.1 min on 4 vCPUs (AMD EPYC).", "Together these used 61 vCPU-hours."]}}